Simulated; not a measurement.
{"formula": "CaNiSnO(PO4)2", "space_group": "Pnma", "property": "band gap", "method": {"name": "HSE06, without phonons or spin–orbit coupling, but for the values that name the coupling", "program": "dft", "known_error": "In our tests on 44 magnetic insulators of 3d metals, HSE06 missed the measured gap, mostly an edge of absorption, by 0.7 eV on average, and was usually too wide."}, "notes": ["Excitations within a partly filled d shell can absorb light far below this gap.", "That is with the moments along c, and is only an estimate, since a magnet's band edges may be other states in the two methods.", "The remaining notes are on the crystal's structure and ground state.", "r²SCAN+U can choose the wrong magnetic order, or give one to a crystal that really has none."], "structure": {"cell": {"a": 14.222, "b": 6.545, "c": 7.563}, "sites": [["Ca", "4c", 0.2079, 0.25, 0.0877], ["Ni", "4a", 0, 0, 0], ["Sn", "4c", 0.1194, 0.25, 0.6516], ["P", "4c", 0.313, 0.25, 0.6188], ["P", "4c", 0.4316, 0.25, 0.1449], ["O", "4c", 0.0015, 0.25, 0.5076], ["O", "4c", 0.0636, 0.25, 0.8851], ["O", "4c", 0.2328, 0.25, 0.4726], ["O", "4c", 0.2517, 0.25, 0.7899], ["O", "4c", 0.4814, 0.25, 0.3223], ["O", "8d", 0.1294, 0.5553, 0.1098], ["O", "8d", 0.1365, 0.5662, 0.6272]], "relaxed_in": "r²SCAN+U (U = 2.4 eV on Ni)", "starting_structure": "a calculated one from the Materials Project"}, "values": {"band_gap_eV": 4.52, "gap_type": "direct", "valence_top_at": "Γ", "conduction_bottom_at": "Γ", "least_direct_gap_eV": 4.52, "band_gap_with_spin_orbit_eV": 4.51, "sizes_of_the_largest_moments_within_atomic_spheres_μB": {"Ni": 1.74}}, "ground_state": {"method": "r²SCAN+U", "program": "dft", "energy_above_hull_meV_per_atom": 30, "band_gap_eV": 3.52, "band_gap_with_spin_orbit_eV": 3.51, "magnetic_order": "antiferromagnetic"}, "notes_on_the_results": {"notes": ["The gap with spin–orbit coupling is HSE06's, less the 0.01 eV that the coupling takes from the gap in r²SCAN+U on this structure."]}, "run_times": {"this_property": ["HSE06 single point with band energies (56 atoms, 8 k-points, bands at 4 k-points, spin-polarised): 83 s on 32 vCPUs (AMD EPYC)."]}}